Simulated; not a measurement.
{"formula": "CaGa3Al4", "space_group": "P4/mmm", "property": "electric field gradients and quadrupole couplings", "method": {"name": "r²SCAN", "program": "dft", "known_error": "In our tests on 74 crystals, 83 quadrupole couplings of various elements lay typically 10% from the measured ones, and within 25% four times in five, though small ones can be far off."}, "notes": ["The gradients are for atoms at rest. Vzz is the tensor's principal value of largest size. A coupling is the size of eQVzz/h, for the isotope's tabulated quadrupole moment Q (Stone, IAEA, INDC(NDS)-0833, 2021). A site's number counts its element's sites in the structure's order."], "caution": "Some of these results are doubtful; see the notes after them.", "values": {"sites": {"Ca": {"Vzz_1e21_V_per_m2": 0.39, "asymmetry": 0.0, "isotope": "43Ca", "quadrupole_coupling_size_MHz": 0.38, "highest_NQR_line_MHz": 0.081}, "Ga1": {"Vzz_1e21_V_per_m2": -1.55, "asymmetry": 0.0, "isotope": "69Ga", "quadrupole_coupling_size_MHz": 6.4, "highest_NQR_line_MHz": 3.2}, "Ga2": {"Vzz_1e21_V_per_m2": -0.68, "asymmetry": 0.0, "isotope": "69Ga", "quadrupole_coupling_size_MHz": 2.82, "highest_NQR_line_MHz": 1.41}, "Al": {"Vzz_1e21_V_per_m2": -1.17, "asymmetry": 0.52, "Vzz_axis": "along c (towards a neighbouring Al)", "isotope": "27Al", "quadrupole_coupling_size_MHz": 4.15, "highest_NQR_line_MHz": 1.19}}}, "structure": {"cell": {"a": 4.428, "c": 7.952}, "sites": [["Ca", "1a", 0, 0, 0], ["Ga", "1b", 0, 0, 0.5], ["Ga", "2h", 0.5, 0.5, 0.1552], ["Al", "4i", 0, 0.5, 0.3249]], "relaxed_in": "r²SCAN", "starting_structure": "a calculated one from the Alexandria database"}, "ground_state": {"method": "r²SCAN", "program": "dft", "energy_above_hull_meV_per_atom": 58, "magnetic_order": "none"}, "notes_on_the_results": {"notes": ["By Löwdin's projections, Al's p orbital along the axis of Vzz holds 0.70 electrons, and the two across it 0.62 each on average. These counts move charge from anions to cations, so they compare only between sites with like neighbours, and to about 0.03 electron. In our tests an imbalance of under 0.2 electron followed the gradient poorly.", "At Ca, Ga1 and Ga2, a coarser mesh of k-points may change the gradient by up to a quarter, or by 0.04 × 10²¹ V/m² where it is small."]}, "run_times": {"this_property": ["r²SCAN single point with electric field gradients (8 atoms, 2,366 k-points): 9 s on 16 vCPUs (AMD EPYC).", "r²SCAN single point with electric field gradients (8 atoms, 1,210 k-points): 19 s on 4 vCPUs (AMD EPYC).", "r²SCAN single point (8 atoms, 576 k-points): 12 s on 4 vCPUs (AMD EPYC).", "Together these used 4.5 vCPU-minutes."]}}